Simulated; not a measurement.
{"formula": "ZrPd12Cu6", "space_group": "R-3", "property": "relaxed structure and formation energy", "method": {"name": "r²SCAN", "program": "dft", "known_error": "On alloys and other crystals with few anions or none in our tests, it missed measured formation enthalpies by 0.05 eV per atom and volumes by 1.5% on average. Its competing phases and elements may have used any of our builds. Put on one zero, their energies agreed within 0.13 meV per atom in nine of ten, but about one magnetic run in fifty ended in another state."}, "notes": ["A learned potential took the relaxation's first steps, and DFT finished it. No distortion of lower symmetry was looked for, except any that an order of spins or orbitals brings, so the crystal may be unstable against one.", "The hull is built from a list of measured and predicted phases of these elements, in the same method. Most of those were relaxed by a learned potential and then loosely by DFT, which in a few left the potential's cell as it was.", "In our tests the cohesive energies of 22 transition metals missed by 0.4 eV per atom on average, and a compound carries its elements' errors in proportion.", "The states at the Fermi level are averaged over about 0.1 eV.", "A label such as Pd1 counts that element's sites, in the structure's order.", "The formation energy is relative to ω-Zr (lower in r²SCAN than its usual form), fcc Pd (ferromagnetic in r²SCAN, unlike the real metal; the moments lower that metal by about 10 meV per Pd atom) and fcc Cu.", "Our list of phases has no other structure of this formula, so none was compared."], "values": {"formation_energy_eV_per_atom": -0.236, "energy_above_hull_meV_per_atom": 41, "cohesive_energy_eV_per_atom": 4.35, "band_gap_eV": 0.0, "states_at_fermi_level_per_eV_per_atom": 0.41, "unenhanced_sommerfeld_coefficient_mJ_per_K2_per_mol_of_atoms": 0.96, "density_g_per_cm3": 10.74, "volume_Å3_per_atom": 14.24, "magnetic_order": "none", "dimensions_of_bonding": 3, "is_polar": false, "nearest_neighbours_Å": {"Pd–Cu": 2.65, "Pd–Pd": 2.66, "Zr–Pd": 2.77}, "neighbours": {"Zr": "12 Pd at 2.77 Å [cuboctahedron]", "Pd1": "4 Cu at 2.65 to 2.77 Å, 7 Pd at 2.66 to 2.83 Å and 1 Zr at 2.77 Å [cuboctahedron]", "Pd2": "6 Pd at 2.66 to 2.83 Å, 5 Cu at 2.67 to 2.72 Å and 1 Zr at 2.77 Å [cuboctahedron]", "Cu": "9 Pd at 2.65 to 2.77 Å and 3 Cu at 2.73 Å [cuboctahedron]"}, "shortest_distances_of_other_pairs_Å": {"Zr–Cu": 3.81}, "lowest_mixture_of_other_formulas": [{"formula": "PdCu", "space_group": "Pm-3m", "share_of_atoms": 0.632, "formation_energy_eV_per_atom": -0.124, "structure_is_from": "the Materials Project"}, {"formula": "ZrPd5", "space_group": "Cmmm", "share_of_atoms": 0.21, "formation_energy_eV_per_atom": -0.617, "structure_is_by_analogy": true}, {"formula": "ZrPd8", "space_group": "I4/mmm", "share_of_atoms": 0.158, "formation_energy_eV_per_atom": -0.439, "structure_is_by_analogy": true}], "energy_above_that_mixture_meV_per_atom": 41}, "structure": {"cell": {"a": 11.816, "c": 6.711}, "sites": [["Zr", "3a", 0, 0, 0], ["Pd", "18f", 0.0119, 0.1409, 0.6638], ["Pd", "18f", 0.0648, 0.5602, 0.672], ["Cu", "18f", 0.0342, 0.28, 0.3252]], "relaxed_in": "r²SCAN", "before_relaxation": {"source": "a calculated one from the Alexandria database", "space_group": "R-3", "cell": {"a": 11.961, "c": 6.788}, "sites": [["Zr", "3a", 0, 0, 0], ["Pd", "18f", 0.0123, 0.1409, 0.6639], ["Pd", "18f", 0.0651, 0.5605, 0.6716], ["Cu", "18f", 0.0342, 0.2798, 0.3259]]}}, "notes_on_the_results": {"notes": ["No lower state came from starting with parallel spins."]}, "run_times": {"relaxation_and_ground_state": ["The learned potential PET-MAD, first guess at the structure, which DFT may not use (19 atoms): 9 s on 4 vCPUs (AMD EPYC).", "r²SCAN single point, 2 runs (19 atoms): 21 s (32 k-points, spin-polarised) and 30 s (135 k-points, light settings) on 4 vCPUs (Intel Xeon).", "r²SCAN single point, 3 runs (19 atoms): from 21 s to 26 s (both of those: 135 k-points, spin-polarised, light settings) on 16 vCPUs (Intel Xeon), summing to 72 s.", "r²SCAN relaxation (19 atoms, 175 k-points, 5 steps): 18 s on 16 vCPUs (Intel Xeon).", "r²SCAN single point with band energies (19 atoms, 200 k-points, bands at 154 k-points): 23 s on 16 vCPUs (Intel Xeon).", "Together these used 34 vCPU-minutes."]}}